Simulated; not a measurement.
{"formula": "La3Si2", "space_group": "P4/mbm", "property": "relaxed structure and ground state", "method": {"name": "revPBE+D3", "program": "dft", "in_general": "The crystal is relaxed with density functional theory in a plane-wave PAW code, using revPBE+D3, with spin. That is revPBE, a GGA functional, with the D3(BJ) correction for dispersion forces. DFT starts from a learned potential's guess (PET-MAD or PET-OMat) where that lies near the starting structure, and from the starting structure too where the guess goes far. A few collinear magnetic orders are tried wherever a moment survives, and the relaxation keeps the starting symmetry unless such an order lowers it. All this is at 0 K, for perfectly ordered crystals, without zero-point energy, spin–orbit coupling or a Hubbard U."}, "values": {"volume_Å3_per_atom": 26.43, "density_g_per_cm3": 5.94, "formation_energy_eV_per_atom": -0.675, "band_gap_eV": 0.0, "magnetic_order": "none"}, "structure": {"cell": {"a": 7.802, "c": 4.342}, "sites": [["La", "2a", 0, 0, 0], ["La", "4h", 0.1774, 0.6774, 0.5], ["Si", "4g", 0.3905, 0.8905, 0]], "relaxed_in": "revPBE+D3", "starting_structure": "a calculated one from the Materials Project", "before_relaxation": {"space_group": "P4/mbm", "cell": {"a": 7.956, "c": 4.459}, "sites": [["La", "2a", 0, 0, 0], ["La", "4h", 0.1759, 0.6759, 0.5], ["Si", "4g", 0.391, 0.891, 0]]}}, "notes_on_the_results": {"notes": ["Relaxed La₃Si₂: space group P4/mbm, 10 atoms in the primitive cell, 26.43 Å³ per atom, 5.94 g/cm³", "Neighbours: La1 has 4 Si at 3.16 Å and 8 La at 3.60 Å. La2 has 6 Si (4 at 3.16 and 2 at 3.20 Å) and 5 La (4 at 3.60 and 1 at 3.92 Å). Si has 1 Si at 2.42 Å and 8 La (6 at 3.16 and 2 at 3.20 Å).", "Formation energy: −0.675 eV per atom, from double hcp La (space group P6_3/mmc) and Si (space group Fd-3m).", "Magnetism: no moments. No lower state came from starting with parallel or opposed spins.", "Band gap (revPBE+D3): none, so it is a metal. The density of states at the Fermi level, averaged over about 0.1 eV, is 1.25 per eV per atom."]}, "run_times": {"this_calculation": ["revPBE+D3 single point, 16 runs: from 11 s (10 atoms, 32 k-points, spin-polarised) to 64 s (20 atoms, 64 k-points, spin-polarised, light settings) on 4 vCPUs, summing to 7.6 min.", "revPBE+D3 single point, 2 runs (20 atoms, 64 k-points, spin-polarised, light settings): 10 to 19 s each on 16 vCPUs.", "revPBE+D3 relaxation (10 atoms, 160 k-points, 5 steps): 16 s on 4 vCPUs (AMD EPYC).", "revPBE+D3 single point with band energies (10 atoms, 160 k-points, bands at 108 k-points): 22 s on 4 vCPUs (AMD EPYC).", "s-dftd3, D3 dispersion energies at several volumes (10 atoms): 1 s on 4 vCPUs (AMD EPYC).", "Together these used 41 vCPU-minutes."]}}